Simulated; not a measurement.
{"formula": "CaFeV(P2O7)2", "space_group": "P1", "property": "orbital make-up of the electronic states", "method": {"name": "r²SCAN+U (U = 2.5 eV on Fe and 1 eV on V), with Löwdin's projections of the states", "program": "our DFT code", "known_error": "In our tests on eleven compounds of Cr to Ni, VASP's U, which acts on other orbitals than our DFT code's, gave the d states 1 to 9 points more of the valence edge, in one made the lowest empty state another band's, and moved the d states' centre up by up to 0.4 eV and the anion's p down by up to 0.6 in the five where those were compared, while another choice of orbitals often changes a share by 10 to 60% of itself."}, "notes": ["Our DFT code projects the states on free atoms' orbitals, made orthogonal by Löwdin's method, and our own script averages over energy, so counts and shares are approximate.", "A shell's centre is the mean energy of the middle 80% of its filled states, over all its element's atoms, and its marks are the means around their 10% and 90% points. Its count includes its share of the bonds, so a formally empty shell has one too.", "Energies are from the valence-band top, and states are counted down to −12 eV. A shell may have gaps between its marks, so its centre is a mean and needn't be a level. Weight in a distant band can pull a mark far out, and the centre too.", "The U lowers the filled states of the shell that it acts on and raises the empty ones, so these figures depend on its size.", "The shares of the highest filled and the lowest empty state are means over any states that are degenerate with them. Those within 0.3 eV can differ, since a flatter band nearby can outweigh that state.", "The rest of the states lies in shells that aren't named, such as most elements' outer s, or in no orbital, as between the atoms. Most metals' empty p shells aren't projected on, so their neighbours' counts and shares take in part of that weight.", "The empty d shell of Ca is projected on for the shares, and not for the counts.", "The d shell of Ca is wide enough to take in part of the neighbours' states, so its weight in the filled states can be too high.", "The remaining notes are on the crystal's structure and ground state.", "In our tests on oxides, the gap in r²SCAN with a U missed measured ones by 0.5 eV on average, and was about as often too wide as too narrow.", "r²SCAN+U can choose the wrong magnetic order, or give one to a crystal that really has none."], "caution": "Some of these results are doubtful; see the notes after them.", "structure": {"cell": {"a": 4.924, "b": 7.002, "c": 8.251, "alpha": 89.84, "beta": 89.7, "gamma": 73.68}, "sites": [["Ca", "1a", -0.0051, -0.0014, 0.0004], ["Fe", "1a", 0.5156, 0.1102, 0.6056], ["V", "1a", 0.094, 0.5499, 0.1203], ["P", "1a", 0.0704, 0.9443, 0.3836], ["P", "1a", 0.5534, 0.7282, 0.8765], ["P", "1a", 0.6793, 0.3434, 0.3068], ["P", "1a", 0.9249, 0.3447, 0.789], ["O", "1a", 0.0269, 0.336, 0.9653], ["O", "1a", 0.1428, 0.7835, 0.2549], ["O", "1a", 0.1566, 0.3104, 0.6658], ["O", "1a", 0.3041, 0.6691, 0.9472], ["O", "1a", 0.3299, 0.0016, 0.4351], ["O", "1a", 0.4461, 0.3614, 0.1821], ["O", "1a", 0.4381, 0.9235, 0.7871], ["O", "1a", 0.5876, 0.3324, 0.4792], ["O", "1a", 0.7213, 0.5634, 0.7537], ["O", "1a", 0.751, 0.1939, 0.7853], ["O", "1a", 0.7618, 0.7522, 0.0077], ["O", "1a", 0.8477, 0.4923, 0.2819], ["O", "1a", 0.8775, 0.9244, 0.5207], ["O", "1a", 0.892, 0.1269, 0.2634]], "relaxed_in": "r²SCAN+U (U = 2.5 eV on Fe and 1 eV on V)", "starting_structure": "a calculated one from the Alexandria database"}, "values": {"filled_shells": {"Fe 3d": {"electrons_per_atom": 5.6, "centre_eV": -7.07, "lower_mark_eV": -8.9, "upper_mark_eV": -3.3}, "V 3d": {"electrons_per_atom": 3.0, "centre_eV": -2.2, "lower_mark_eV": -7.0, "upper_mark_eV": 0.0}, "P 3p": {"electrons_per_atom": 1.1, "centre_eV": -6.74, "lower_mark_eV": -10.2, "upper_mark_eV": -3.7}, "O 2p": {"electrons_per_atom": 5.1, "centre_eV": -4.43, "lower_mark_eV": -8.2, "upper_mark_eV": -2.1}}, "shares_within_0.3_eV_of_the_valence_band_top_percent": {"V 3d": 76, "O 2p": 20, "P 3p": 1, "the rest": 2}, "shares_within_0.3_eV_of_the_conduction_band_bottom_percent": {"Fe 3d": 75, "V 3d": 15, "O 2p": 8, "P 3p": 1, "the rest": 1}, "shares_of_the_highest_filled_state_percent": {"V 3d": 74, "O 2p": 23, "P 3p": 1, "Ca 3d": 1, "the rest": 2}, "shares_of_the_lowest_empty_state_percent": {"Fe 3d": 85, "V 3d": 6, "O 2p": 6, "P 3p": 2, "the rest": 1}, "other_spins_edge_below_the_valence_band_top_eV": 1.34, "other_spins_edge_above_the_conduction_band_bottom_eV": 1.44, "top_and_bottom_have_opposite_spins": false}, "ground_state": {"method": "r²SCAN+U", "program": "our DFT code", "energy_above_hull_meV_per_atom": 34, "magnetic_order": "ferrimagnetic", "kind_of_order_is_decided_in_this_method": false}, "notes_on_the_results": {"notes": ["What a shell has below the lowest energy that is counted, as in the 2s bands of N, O and F, is left out, so its count can be short. That limit may run through a band here, so the marks and centres of P 3p may depend on it.", "The remaining notes are on the crystal's structure and ground state.", "Another structure of this formula, one from the Materials Project in space group P1 too but with its atoms arranged differently, lies 15 meV per atom below the crystal.", "The magnetic order is undecided, since the lowest states are too close to rank with confidence.", "The electrons with a U may settle in several states, and this is the lowest that a search found in this cell."]}, "run_times": {"this_property": ["Our DFT code, r²SCAN+U single point with density of states, 2 runs (21 atoms, 72 k-points, 756-point k-mesh for the density of states, spin-polarised): 3.5 to 4.2 min each on 16 vCPUs (AMD EPYC).", "Of these, the runs added for the analysis of the shells (methods run: r²SCAN+U) used 67 vCPU-minutes.", "Of these, the runs added for the analysis of the band edges (methods run: r²SCAN+U) used 57 vCPU-minutes.", "A calculation may also rest on runs that weren't added for it."]}}